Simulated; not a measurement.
{"formula": "CaCo3(CO3)4", "space_group": "P1", "property": "effective masses", "method": {"name": "r²SCAN+U without spin–orbit coupling or phonons, as the bare bands' conductivity masses, averaged over each edge's carriers at 300 K", "program": "The DFT code and BoltzTraP2 26.3.1"}, "notes": ["A carrier's mass is the harmonic mean over directions.", "The distance to the next band is the least at one k-point, among the states within 0.1 eV of the edge.", "The moments are held in their order, which a real crystal may have lost at 300 K. Another order, even of nearly the same energy, can halve or double a heavy mass.", "Values are capped at 50 mₑ. A heavier mass is only rough, and the interpolation's noise can make it far too light.", "These masses can depend strongly on the U, and with the same U two codes differed by a quarter in one of our tests. Real carriers in such a crystal may hop as small polarons, which are left out.", "The remaining notes are on the crystal's structure and ground state.", "In our tests on oxides, the gap in r²SCAN with a U missed measured ones by 0.5 eV on average, and was about as often too wide as too narrow.", "r²SCAN+U can choose the wrong magnetic order, or give one to a crystal that really has none.", "With a U, an order of the d orbitals can distort a crystal far more than it really does."], "caution": "Some of these results are doubtful; see the notes after them.", "structure": {"cell": {"a": 6.097, "b": 6.099, "c": 6.099, "alpha": 102.13, "beta": 102.98, "gamma": 103.73}, "sites": [["Ca", "1a", 0, 0, 0], ["Co", "1a", 0.4586, 0.0072, 0.5389], ["Co", "1a", 0.5341, 0.4643, 0.9921], ["Co", "1a", 0.993, 0.5451, 0.4528], ["C", "1a", 0.0398, 0.5043, 0.9533], ["C", "1a", 0.4959, 0.5068, 0.4949], ["C", "1a", 0.4958, 0.9615, 0.0381], ["C", "1a", 0.9527, 0.0473, 0.4951], ["O", "1a", 0.0276, 0.6263, 0.8061], ["O", "1a", 0.0863, 0.912, 0.4891], ["O", "1a", 0.1827, 0.3816, 0.9748], ["O", "1a", 0.3616, 0.64, 0.4964], ["O", "1a", 0.3785, 0.9779, 0.1873], ["O", "1a", 0.4901, 0.0962, 0.9011], ["O", "1a", 0.4976, 0.3708, 0.6302], ["O", "1a", 0.6169, 0.8173, 0.0183], ["O", "1a", 0.6291, 0.5092, 0.3589], ["O", "1a", 0.8118, 0.0292, 0.622], ["O", "1a", 0.9027, 0.5081, 0.0864], ["O", "1a", 0.9663, 0.1936, 0.3721]], "relaxed_in": "r²SCAN+U (U = 2.3 eV on Co)", "starting_structure": "a calculated one from the Alexandria database"}, "values": {"electron_mass_mₑ": "over 50", "electron_masses_by_direction_mₑ": {"at 11° from a": 33, "at 6° from b": "over 50", "at 6° from the normal to the ab plane": "over 50"}, "electron_density_of_states_mass_mₑ": 24, "effective_density_of_conduction_states_at_300_K_per_cm3": 3e+21, "distance_to_the_next_conduction_band_of_its_spin_eV": 0.01, "hole_mass_mₑ": 16, "hole_masses_by_direction_mₑ": {"at 21° from [1−11]": 11, "at 10° from [10−1]": 14, "at 7° from [111]": 34}, "hole_density_of_states_mass_mₑ": 15, "effective_density_of_valence_states_at_300_K_per_cm3": 1.5e+21, "distance_to_the_next_valence_band_of_its_spin_eV": 0.0}, "ground_state": {"method": "r²SCAN+U", "program": "dft", "energy_above_hull_meV_per_atom": 23, "magnetic_order": "antiferromagnetic", "kind_of_order_is_decided_in_this_method": false}, "notes_on_the_results": {"notes": ["Electrons: 33.4 mₑ at 11° from a, 100 at 6° from b and 320 at 6° from the normal to the ab plane, with a harmonic mean of 70. Their density-of-states mass, with all bands and valleys, is 24.5 mₑ. At the edge's own wavevector, the next band of its spin lies 0.06 eV higher. Among the states within 0.1 eV of the edge, that vertical distance falls to about 0.01 eV.", "The magnetic cell is twice as large as the crystal's primitive cell. That folds the bands, so the next band can be the same one, brought from another wavevector.", "The remaining notes are on the crystal's structure and ground state.", "The crystal's relaxation began in space group R32 with 20 atoms in the primitive cell, and didn't keep that symmetry.", "The magnetic order is undecided, since the lowest states are too close to rank with confidence.", "The gap depends on the order: in r²SCAN+U and on the same k-points, another state, with a net moment of 3.0 μB per formula unit, has a gap that is 0.16 eV narrower."], "on_the_method": {"known_error": "We have no test on magnets or on bands as narrow as its electrons' and holes', whose masses depend strongly on the functional and the U, and whose real carriers often hop as small polarons."}}, "run_times": {"this_property": ["r²SCAN+U single point with band energies, 5 runs (40 atoms, 108 k-points, spin-polarised): from 1.7 min (bands at 1 k-point) to 7.3 min (bands at 320 k-points) on 16 vCPUs (AMD EPYC), summing to 24 min.", "BoltzTraP2, band interpolation and Boltzmann transport (40 atoms, 26 bands, 311 irreducible k-points): 7 s on 4 vCPUs (AMD EPYC).", "Together these used 6.3 vCPU-hours."]}}